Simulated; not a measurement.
{"formula": "Mn3Cr2Sb(PO4)6", "space_group": "P1", "property": "refractive index and optical absorption", "method": {"name": "r²SCAN+U by independent particles, moved to HSE06's gap, without excitons, local fields, phonons or spin–orbit coupling", "program": "dft", "known_error": "We have no test on magnets, and in our tests on 54 other crystals with direct gaps over 1.2 eV, it missed the refractive index measured below the gap by 3% on average."}, "notes": ["HSE06 can hold up moments and open a false gap in a compound that is really a metal, as many with one d electron or a mixed valence are.", "The onsets share the error of HSE06's gap. In our tests on 44 magnetic insulators of 3d metals, HSE06 missed the measured gap, mostly an edge of absorption, by 0.7 eV on average, and was usually too wide.", "The remaining notes are on the crystal's structure and ground state.", "In our tests on oxides, the gap in r²SCAN with a U missed measured ones by 0.5 eV on average, and was about as often too wide as too narrow.", "r²SCAN+U can choose the wrong magnetic order, or give one to a crystal that really has none.", "With a U, an order of the d orbitals can distort a crystal far more than it really does."], "caution": "Some of these results are doubtful; see the notes after them.", "values": {"refractive_index_at_long_wavelengths": 2.16, "electronic_permittivity": 4.67, "refractive_index_at_589_nm": 1.71, "refractive_index_at_589_nm_by_polarisation": {"at 46° from b": 1.51, "at 45° from a": 1.62, "at 30° from c": 1.97}, "birefringence_at_long_wavelengths": 0.436, "birefringence_at_589_nm": 0.454, "abbe_number": null, "onset_of_direct_absorption_at_1_per_μm_eV": 1.13, "onset_above_band_gap_eV": 0.0, "onset_of_direct_absorption_at_10_per_μm_eV": 1.18, "direct_absorption_at_589_nm_per_μm": 1.7, "efficiency_of_an_ideal_solar_cell_0.5_μm_thick_by_direct_absorption_percent": 29.4}, "structure": {"cell": {"a": 8.329, "b": 8.379, "c": 8.421, "alpha": 62.27, "beta": 62.38, "gamma": 62.12}, "sites": [["Mn", "1a", 0, 0, 0], ["Mn", "1a", 0.1939, 0.2046, 0.2077], ["Mn", "1a", 0.685, 0.7129, 0.7108], ["Cr", "1a", 0.335, 0.3492, 0.3511], ["Cr", "1a", 0.8418, 0.8535, 0.8534], ["Sb", "1a", 0.4919, 0.4971, 0.4978], ["P", "1a", 0.086, 0.806, 0.4099], ["P", "1a", 0.2884, 0.6006, 0.9142], ["P", "1a", 0.3953, 0.1016, 0.7969], ["P", "1a", 0.5945, 0.9095, 0.2972], ["P", "1a", 0.7967, 0.4096, 0.1007], ["P", "1a", 0.8944, 0.2982, 0.6123], ["O", "1a", 0.0232, 0.821, 0.2631], ["O", "1a", 0.088, 0.7416, 0.9144], ["O", "1a", 0.0938, 0.2925, 0.4587], ["O", "1a", 0.1634, 0.9616, 0.3562], ["O", "1a", 0.2537, 0.5983, 0.4272], ["O", "1a", 0.2578, 0.0307, 0.8029], ["O", "1a", 0.2691, 0.437, 0.1108], ["O", "1a", 0.3282, 0.188, 0.9457], ["O", "1a", 0.3614, 0.5253, 0.7458], ["O", "1a", 0.4153, 0.2664, 0.5889], ["O", "1a", 0.4286, 0.1069, 0.2841], ["O", "1a", 0.4326, 0.6686, 0.8986], ["O", "1a", 0.5154, 0.747, 0.3541], ["O", "1a", 0.5867, 0.4269, 0.2627], ["O", "1a", 0.6011, 0.9626, 0.7842], ["O", "1a", 0.6611, 0.8778, 0.4485], ["O", "1a", 0.7357, 0.9156, 0.0984], ["O", "1a", 0.7412, 0.3436, 0.5242], ["O", "1a", 0.7759, 0.6129, 0.9598], ["O", "1a", 0.8215, 0.2578, 0.0386], ["O", "1a", 0.8347, 0.4509, 0.6901], ["O", "1a", 0.9049, 0.0957, 0.7503], ["O", "1a", 0.9469, 0.3622, 0.1828], ["O", "1a", 0.9473, 0.7854, 0.6128]], "relaxed_in": "r²SCAN+U (U = 1.7 eV on Mn and 1 eV on Cr)", "starting_structure": "a calculated one from the Materials Project"}, "ground_state": {"method": "r²SCAN+U", "program": "dft", "energy_above_hull_meV_per_atom": 113, "magnetic_order": "antiferromagnetic", "kind_of_order_is_decided_in_this_method": false}, "notes_on_the_results": {"notes": ["Every transition is moved up by 0.80 eV, which makes the least direct gap 1.13 eV, as in HSE06. That is also its band gap.", "The transition across r²SCAN+U's least direct gap is weak: its Kane energy 2|p|²/m is 0.07 eV, as a mean over polarisations. No transition at that point up to 3.0 eV higher has a mean Kane energy of 1 eV. But absorption is strong just above that gap, so the transition across the least direct gap doesn't describe the edge.", "The polarisations' onsets lie close together: their spread, from where one reaches 1 per μm to where all do, is 0.06 eV.", "Up to 8 eV, the mean ε₂, smoothed by 0.1 eV, has peaks of 6.4 at 1.3 eV, 0.88 at 2.6 eV, 0.74 at 3.6 eV and 1.7 at 6.3 eV.", "Light of 589 nm lies above the direct gap, so the index there is the real part of a complex one, which we haven't tested and which can change fast with the wavelength. The mean index rises by 0.5406 from 656 to 486 nm, for an Abbe number of 1.3, which doesn't count, since the crystal absorbs at or near those wavelengths.", "Sunlight (AM1.5G) offers 43.3 mA/cm² above the band gap of 1.13 eV, of which a film 500 nm thick on a mirror, with no reflection at its front, absorbs 38.2. With only the radiative loss of a perfect absorber with that gap, a film's efficiency would be 29.4%. That is as uncertain as the absorption near the edge.", "The shift exceeds the gap that it corrects, so the strength of the absorption near the edge is uncertain. Where that absorption is strong, the index is uncertain too, even at long wavelengths. In a magnet one shift for all transitions is crude, and those within an ion's own shell, which colour many such crystals, are missing. If p, d or f levels of Sb form a band edge, spin–orbit coupling mixes them, which can brighten a weak or forbidden transition, though not one that parity forbids.", "The remaining notes are on the crystal's structure and ground state.", "The crystal's relaxation began in space group R3 with 36 atoms in the primitive cell, and didn't keep that symmetry.", "The magnetic order is undecided, since the lowest states are too close to rank with confidence.", "The gap depends on the order: in r²SCAN+U and on the same k-points, another state, with a net moment of 20.0 μB per formula unit, has no gap.", "The ground state's band edges weren't searched for again with spin–orbit coupling, so its gap with that may be too wide."]}, "run_times": {"this_property": ["HSE06 single point with band energies (72 atoms, 6 k-points, bands at 7 k-points, spin-polarised): 4.4 min on 32 vCPUs (Intel Xeon).", "r²SCAN+U single point with independent-particle optics (72 atoms, 105 k-points, 507 bands, k·p interpolation between the k-points, spin-polarised): 16 min on 32 vCPUs (Intel Xeon).", "r²SCAN+U single point with independent-particle optics (72 atoms, 105 k-points, 1 k-point for the optics, 131 empty bands, spin-polarised): 24 min on 32 vCPUs (Intel Xeon).", "Together these used 24 vCPU-hours."]}}